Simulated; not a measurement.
{"material": "amorphous SiO₂/largely crystalline HfO₂ with an oxide layer of 75% V and 25% Be", "family": "dipole layers between amorphous silica and largely crystalline hafnia", "design": {"dopant": "Be", "codopant": "V", "share": 75}, "added_cations_1e14_per_cm2": {"Be": 1.81, "V": 5.44}, "method": "Learned potentials made this structure. NEP89 quenched the two films, and PET-MAD relaxed them, and then, with every mass set to 25 u, melted the middle of the stack at 5000 K, held it at 3200 K for 4.5 ps, cooled it to 1400 K in 9 ps and then to 100 K, and relaxed it. r²SCAN at 500 eV (PAW, Γ point, dipole correction) then relaxed it for up to 12 steps, towards 0.12 eV/Å. Atoms tagged 0 stayed where the potentials put them, and those tagged 2 moved as one body. The undoped stacks' and crystalline oxides' values were calculated beforehand in the DFT code, with the same PAW files. A threshold shift is the vacuum step of a blank, which is the same stack with a layer of HfO₂, less this stack's.", "check_against_measurements": "This method missed its check: for six elements, differences between mean shifts were 0.32 V off, where 0.25 was allowed and predicting no change gives 0.44. That supports a large change's direction, and not its size. The other quantities are unchecked. No measured shift was compared for Be. No measured shift was compared for V.", "limits": "There is no silicon channel, gate metal or fixed charge, and the layer was put at the interface by hand. The potentials have no explicit long-range electrostatics. PET-MAD's energies favour large dipoles more than r²SCAN's do, so it probably exaggerates differences between layers. The slab's free faces can set its gap. The melt's height is fixed by an assumed volume for each oxide, which the added thickness mostly repeats.", "note": "This is one small glass. Its step scatters from glass to glass by 0.6 to 1.2 V, depending on the layer, so only the mean of many is a prediction. A state's shares are as the DFT code divides it among the atoms, and another division would give other shares.", "zero_of_the_shifts": "The blank only adds HfO₂ to HfO₂, which should shift nothing, yet its vacuum step lies 0.26 ± 0.05 V from that of the stack with no layer, for an unknown cause. So the zero of these shifts is unsure by about that much, and those from the blank were mostly more negative than the measured ones.", "threshold_shift_of_all_cells_V": {"mean": 0.0, "standard_error": 0.072, "cells": 127, "mean_from_the_stack_with_no_layer": 0.265}, "r2SCAN": {"vacuum_step_hafnia_less_silica_eV": -1.751, "slab_gap_eV": 1.931, "highest_filled_state_shares": {"Si": 0.02, "O": 0.95, "Hf": 0.01, "V": 0.01, "Be": 0.01}, "lowest_empty_state_shares": {"Si": 0.01, "O": 0.23, "Hf": 0.02, "V": 0.75, "Be": 0.0}, "threshold_shift_V": 0.511, "largest_force_left_eV_per_angstrom": 0.083, "dopants": {"Be": {"effective_coordination_number": 2.62, "oxygen_bond_angstrom": 1.532, "share_of_its_oxygens_on_Si": 1.0, "share_of_its_oxygens_on_Hf": 0.17}, "V": {"effective_coordination_number": 3.93, "oxygen_bond_angstrom": 1.724, "share_of_its_oxygens_on_Si": 0.17, "share_of_its_oxygens_on_Hf": 0.7}}, "Si_O_Si_bridges": 43, "oxygens_on_one_Si": 11, "O_O_bonds": 0}, "structure_from_the_learned_potentials": {"cell_angstrom": [10.5, 10.5, 29.0], "elements": "Si Si O O O O Si Si O Si Si Si O O Si O O O O O Si Si Si O Si Si O O Si Si O Si O O O O O Si Si O O O O O O O O O O O Si O Si O O O Si O O O Si O O O O O O O O Si Si O O O O O Hf Hf Hf O O O Hf O O O O O Hf O Hf O Hf O O O O Hf O O Hf O Hf Hf Hf O O Hf Hf O Hf O O O O O Hf O O O O O Hf Hf Hf O Hf O Hf O O O O O O Hf O O O O O Hf O Hf V O O O O O O O O V O V V O O O O O O V V O O Be Be", "tags": "1110111010001000001010101001111100010000111001100100101001011110011001011121111112121222212121211222122211121122221211122121211222111122222211211111111111111111111111111", "positions_angstrom": [[1.834, 1.635, 11.251], [8.084, 1.088, 9.044], [3.481, 4.473, 10.881], [2.651, 1.291, 7.083], [2.948, 2.094, 12.285], [9.3, 9.423, 11.812], [3.708, 7.659, 12.348], [8.625, 1.405, 5.973], [4.306, 8.258, 13.72], [2.862, 2.906, 7.013], [1.826, 6.92, 8.366], [10.411, 3.842, 5.924], [2.357, 6.854, 12.797], [6.499, 3.457, 7.247], [7.624, 4.631, 7.291], [4.256, 3.054, 6.092], [7.015, 5.874, 6.467], [8.949, 10.359, 5.551], [7.3, 8.052, 12.654], [7.37, 8.236, 5.425], [9.58, 0.501, 11.581], [3.783, 0.12, 7.12], [2.375, 4.17, 9.758], [3.461, 9.398, 6.089], [8.438, 8.082, 11.455], [7.291, 8.768, 8.631], [8.755, 1.414, 7.617], [7.084, 3.202, 13.464], [8.533, 3.037, 12.83], [7.514, 3.98, 10.127], [8.576, 1.487, 12.409], [1.561, 5.538, 13.329], [2.096, 7.242, 5.22], [6.136, 8.044, 7.741], [7.091, 1.838, 5.487], [1.239, 3.45, 15.924], [9.135, 4.276, 6.836], [0.604, 6.722, 5.707], [6.324, 7.329, 6.278], [3.176, 3.6, 8.472], [1.81, 7.29, 17.23], [0.508, 1.079, 12.015], [7.391, 2.422, 9.7], [7.843, 4.937, 8.854], [9.776, 2.42, 5.342], [7.579, 8.147, 10.073], [1.725, 8.336, 9.198], [1.421, 3.504, 6.507], [3.222, 7.095, 7.543], [8.652, 4.038, 11.407], [3.409, 7.758, 6.065], [8.639, 8.682, 7.672], [5.979, 4.126, 14.228], [4.869, 7.239, 5.556], [3.472, 8.725, 11.119], [10.0, 7.893, 5.442], [8.78, 8.806, 6.024], [2.173, 0.354, 10.3], [7.026, 10.352, 8.879], [6.151, 4.582, 10.683], [4.852, 4.994, 11.511], [6.26, 5.75, 13.903], [1.763, 5.627, 9.367], [5.224, 0.85, 6.896], [3.758, 9.966, 8.581], [9.661, 3.599, 13.853], [1.449, 2.938, 10.279], [0.204, 5.249, 5.087], [0.657, 6.54, 7.325], [2.793, 9.451, 9.816], [5.748, 2.313, 6.375], [9.317, 0.708, 9.998], [2.586, 4.568, 18.087], [1.626, 1.434, 19.921], [7.761, 2.378, 23.908], [3.831, 6.061, 15.809], [4.286, 7.946, 15.719], [0.753, 5.149, 18.53], [1.948, 7.871, 19.156], [7.347, 7.626, 18.824], [7.202, 10.076, 17.594], [2.511, 5.883, 23.901], [5.292, 7.796, 19.61], [10.202, 2.381, 23.851], [3.59, 6.665, 19.421], [7.763, 5.877, 23.903], [2.504, 9.382, 23.905], [10.156, 7.634, 21.894], [8.907, 7.63, 23.48], [0.846, 9.195, 20.295], [6.32, 9.378, 22.38], [10.406, 3.676, 19.33], [8.908, 0.627, 23.483], [8.932, 1.674, 19.234], [7.433, 4.124, 22.091], [0.776, 10.177, 17.727], [5.267, 8.063, 17.582], [3.654, 0.629, 23.481], [4.906, 0.628, 21.896], [7.436, 0.626, 22.094], [3.256, 4.226, 16.049], [4.907, 7.627, 21.894], [3.654, 7.631, 23.478], [3.657, 4.13, 23.482], [7.219, 0.573, 19.444], [3.468, 9.228, 19.665], [6.615, 2.046, 17.416], [1.071, 5.883, 22.374], [10.483, 0.396, 19.411], [8.667, 5.752, 20.374], [6.321, 5.877, 22.379], [7.434, 7.629, 22.092], [4.906, 4.128, 21.898], [10.158, 0.629, 21.895], [3.199, 9.534, 16.185], [10.203, 5.882, 23.848], [9.111, 7.627, 19.993], [5.087, 0.745, 18.873], [1.247, 6.132, 20.226], [2.184, 7.633, 22.086], [2.186, 0.632, 22.089], [8.792, 9.69, 19.834], [6.32, 2.375, 22.381], [4.223, 4.747, 19.695], [1.068, 9.382, 22.375], [5.833, 5.876, 20.261], [3.477, 0.679, 20.167], [10.198, 9.382, 23.85], [1.071, 2.381, 22.377], [2.509, 2.382, 23.906], [5.143, 4.135, 18.047], [10.301, 7.228, 18.483], [9.189, 2.869, 16.324], [0.646, 4.992, 12.147], [4.945, 9.378, 23.848], [8.908, 4.126, 23.478], [4.951, 2.378, 23.854], [4.953, 5.882, 23.854], [7.756, 9.378, 23.913], [2.185, 4.131, 22.091], [8.701, 6.79, 14.614], [8.569, 3.782, 20.091], [10.157, 4.127, 21.892], [0.027, 7.274, 16.188], [7.182, 8.458, 17.252], [7.019, 4.331, 15.71], [6.21, 9.459, 20.357], [1.464, 0.935, 15.278], [2.57, 4.354, 13.899], [3.628, 2.19, 17.037], [8.746, 8.201, 16.689], [6.812, 2.442, 20.332], [4.764, 6.577, 11.707], [10.284, 4.04, 15.5], [10.038, 5.261, 16.784], [4.854, 2.364, 18.091], [1.54, 10.079, 16.081], [0.676, 5.832, 14.706], [4.831, 3.445, 15.152], [7.877, 4.334, 18.278], [4.858, 4.06, 12.853], [0.648, 8.86, 15.189], [6.439, 8.098, 15.458], [7.206, 7.174, 14.137], [7.625, 3.373, 16.936], [9.256, 6.738, 11.446], [3.953, 2.69, 19.732], [3.393, 3.337, 12.998], [9.808, 5.382, 11.637]]}, "structure_after_r2SCAN": {"cell_angstrom": [10.5, 10.5, 29.0], "elements": "Si Si O O O O Si Si O Si Si Si O O Si O O O O O Si Si Si O Si Si O O Si Si O Si O O O O O Si Si O O O O O O O O O O O Si O Si O O O Si O O O Si O O O O O O O O Si Si O O O O O Hf Hf Hf O O O Hf O O O O O Hf O Hf O Hf O O O O Hf O O Hf O Hf Hf Hf O O Hf Hf O Hf O O O O O Hf O O O O O Hf Hf Hf O Hf O Hf O O O O O O Hf O O O O O Hf O Hf V O O O O O O O O V O V V O O O O O O V V O O Be Be", "tags": "1110111010001000001010101001111100010000111001100100101001011110011001011121111112121222212121211222122211121122221211122121211222111122222211211111111111111111111111111", "positions_angstrom": [[1.732, 1.624, 11.203], [8.066, 1.091, 9.032], [3.353, 4.417, 10.888], [2.651, 1.291, 7.083], [2.829, 2.09, 12.247], [9.208, 9.405, 11.826], [3.573, 7.633, 12.273], [8.625, 1.405, 5.973], [4.174, 8.222, 13.642], [2.862, 2.906, 7.013], [1.826, 6.92, 8.366], [10.411, 3.842, 5.924], [2.201, 6.857, 12.711], [6.499, 3.457, 7.247], [7.624, 4.631, 7.291], [4.256, 3.054, 6.092], [7.015, 5.874, 6.467], [8.949, 10.359, 5.551], [7.104, 8.121, 12.618], [7.37, 8.236, 5.425], [9.5, 0.475, 11.575], [3.783, 0.12, 7.12], [2.294, 4.142, 9.72], [3.461, 9.398, 6.089], [8.317, 8.081, 11.489], [7.291, 8.768, 8.631], [8.755, 1.414, 7.617], [6.918, 3.146, 13.408], [8.366, 2.997, 12.774], [7.416, 3.968, 10.082], [8.463, 1.449, 12.374], [1.397, 5.543, 13.25], [2.096, 7.242, 5.22], [6.136, 8.044, 7.741], [7.091, 1.838, 5.487], [1.059, 3.448, 15.809], [9.135, 4.276, 6.836], [0.604, 6.722, 5.707], [6.324, 7.329, 6.278], [3.176, 3.6, 8.472], [1.513, 7.432, 17.058], [0.427, 1.053, 11.994], [7.331, 2.41, 9.665], [7.843, 4.937, 8.854], [9.776, 2.42, 5.342], [7.55, 8.12, 10.061], [1.686, 8.347, 9.157], [1.421, 3.504, 6.507], [3.222, 7.095, 7.543], [8.504, 4.023, 11.391], [3.409, 7.758, 6.065], [8.639, 8.682, 7.672], [5.818, 4.109, 14.146], [4.869, 7.239, 5.556], [3.39, 8.737, 11.084], [10.0, 7.893, 5.442], [8.78, 8.806, 6.024], [2.09, 0.357, 10.244], [7.026, 10.352, 8.879], [6.024, 4.559, 10.585], [4.742, 4.969, 11.444], [6.104, 5.732, 13.805], [1.743, 5.625, 9.352], [5.224, 0.85, 6.896], [3.758, 9.966, 8.581], [9.495, 3.586, 13.774], [1.346, 2.914, 10.205], [0.204, 5.249, 5.087], [0.657, 6.54, 7.325], [2.742, 9.467, 9.776], [5.748, 2.313, 6.375], [9.287, 0.701, 9.991], [2.213, 4.571, 17.999], [1.234, 1.4, 19.79], [7.341, 2.349, 23.779], [3.55, 6.12, 15.748], [3.965, 8.015, 15.636], [0.363, 5.082, 18.462], [1.59, 7.863, 19.011], [6.976, 7.596, 18.725], [6.866, 10.097, 17.489], [2.092, 5.854, 23.772], [4.926, 7.768, 19.479], [9.783, 2.352, 23.721], [3.217, 6.664, 19.278], [7.343, 5.848, 23.774], [2.085, 9.353, 23.776], [9.737, 7.605, 21.765], [8.488, 7.601, 23.351], [0.433, 9.149, 20.157], [5.901, 9.349, 22.251], [10.046, 3.607, 19.271], [8.489, 0.598, 23.353], [8.546, 1.642, 19.084], [7.014, 4.096, 21.962], [0.409, 10.157, 17.578], [4.922, 8.137, 17.479], [3.235, 0.6, 23.352], [4.487, 0.599, 21.767], [7.016, 0.597, 21.965], [3.066, 4.27, 15.986], [4.488, 7.598, 21.764], [3.235, 7.602, 23.348], [3.238, 4.101, 23.353], [6.85, 0.54, 19.352], [3.075, 9.245, 19.513], [6.28, 2.067, 17.228], [0.652, 5.854, 22.245], [10.105, 0.363, 19.25], [8.305, 5.728, 20.243], [5.901, 5.848, 22.25], [7.015, 7.6, 21.963], [4.487, 4.1, 21.768], [9.739, 0.6, 21.766], [2.83, 9.624, 15.91], [9.784, 5.853, 23.718], [8.766, 7.597, 19.833], [4.737, 0.734, 18.736], [0.876, 6.1, 20.116], [1.765, 7.605, 21.957], [1.766, 0.604, 21.96], [8.412, 9.66, 19.724], [5.9, 2.346, 22.252], [3.827, 4.721, 19.53], [0.649, 9.354, 22.246], [5.44, 5.836, 20.127], [3.098, 0.683, 20.028], [9.779, 9.354, 23.721], [0.652, 2.353, 22.248], [2.09, 2.353, 23.777], [4.718, 4.141, 17.851], [9.988, 7.157, 18.345], [9.01, 2.81, 16.259], [0.518, 4.968, 12.053], [4.526, 9.349, 23.719], [8.488, 4.098, 23.349], [4.532, 2.349, 23.725], [4.534, 5.853, 23.724], [7.337, 9.35, 23.784], [1.766, 4.102, 21.962], [8.456, 6.838, 14.573], [8.19, 3.753, 19.993], [9.738, 4.099, 21.763], [-0.282, 7.264, 16.055], [6.864, 8.475, 17.162], [6.874, 4.312, 15.595], [5.808, 9.434, 20.236], [0.933, 0.947, 15.144], [2.428, 4.382, 13.821], [3.335, 2.133, 16.859], [8.436, 8.206, 16.649], [6.425, 2.422, 20.205], [4.624, 6.55, 11.623], [10.086, 3.996, 15.416], [9.772, 5.235, 16.662], [4.542, 2.325, 17.918], [1.135, 10.08, 15.906], [0.475, 5.832, 14.604], [4.647, 3.499, 15.091], [7.562, 4.292, 18.16], [4.738, 4.035, 12.779], [0.234, 8.863, 15.024], [6.158, 8.08, 15.399], [6.96, 7.202, 14.073], [7.416, 3.316, 16.814], [9.074, 6.706, 11.582], [3.593, 2.666, 19.567], [3.242, 3.373, 12.904], [9.644, 5.349, 11.648]]}, "run_times": ["melt and quench of 2 cells with the learned potential PET-MAD, 64 runs (169 atoms): 3,076 to 5,686 s each on 4 vCPUs (AMD EPYC, Intel Xeon).", "r²SCAN relaxation, 127 runs (169 atoms): 107 to 1,197 s each on 16 vCPUs (AMD EPYC, Intel Xeon).", "HSE06 single point, 4 runs (169 atoms): 589 to 665 s each on 16 vCPUs (AMD EPYC)."]}